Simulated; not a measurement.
{"formula": "Ba2AgAu3Sn4", "space_group": "P-4m2", "property": "plasma frequency and Fermi velocity", "method": {"name": "r²SCAN", "program": "The DFT code and BoltzTraP2 26.3.1", "known_error": "In our tests on 28 metals, its plasma frequencies missed the measured ones by 13% in the median and were mostly too high, most of all in the magnets Fe and FeSn, at 1.7 and 2.6 times the measured."}, "notes": ["BoltzTraP2 interpolated the bands from 1260 irreducible k-points. The sums over the Fermi surface are at 300 K, without spin–orbit coupling. The plasma frequency is Drude's, unscreened. All electrons are taken to have one mean free path λ, which isn't calculated. Correlations that make electrons heavier are left out."], "values": {"plasma_frequency_eV": 4.74, "rms_fermi_velocity_1e5_m_per_s": 7.6, "resistivity_times_mean_free_path_1e-16_ohm_m2": 17.1, "lowest_plasma_frequency_eV": 3.69, "highest_plasma_frequency_eV": 5.18, "resistivity_times_mean_free_path_along_best_axis_1e-16_ohm_m2": 14.1, "resistivity_times_mean_free_path_along_worst_axis_1e-16_ohm_m2": 29.6}, "structure": {"cell": {"a": 4.823, "c": 11.333}, "sites": [["Ba", "2g", 0, 0.5, 0.2441], ["Ag", "1a", 0, 0, 0], ["Au", "1b", 0.5, 0.5, 0], ["Au", "2g", 0, 0.5, 0.6303], ["Sn", "1c", 0.5, 0.5, 0.5], ["Sn", "1d", 0, 0, 0.5], ["Sn", "2g", 0, 0.5, 0.8736]], "relaxed_in": "r²SCAN", "starting_structure": "a calculated one from the Alexandria database"}, "ground_state": {"method": "r²SCAN", "program": "dft", "energy_above_hull_meV_per_atom": 0, "magnetic_order": "none"}, "notes_on_the_results": {"notes": ["The plasma frequency is 5.18 eV in the ab plane and 3.69 along c, with a root mean square of 4.74. On their own k-mesh, these sums have 0.39 states per eV and atom at the Fermi level.", "The resistivity times λ is 14.1 × 10⁻¹⁶ Ω m² in the ab plane and 29.6 along c, with a harmonic mean of 17.1."]}, "run_times": {"this_property": ["r²SCAN single point with band energies (10 atoms, 192 k-points, bands at 40 k-points): 32 s on 4 vCPUs (AMD EPYC).", "r²SCAN single point with band energies, 8 runs (10 atoms, 192 k-points): from 18 s (bands at 90 k-points) to 62 s (bands at 1,260 k-points) on 16 vCPUs (AMD EPYC), summing to 4.8 min.", "BoltzTraP2, band interpolation and Boltzmann transport, 5 runs (10 atoms, 5 bands): from 4 s (40 irreducible k-points) to 14 s (1,260 irreducible k-points) on 4 vCPUs (AMD EPYC), summing to 35 s.", "Together these used 80 vCPU-minutes."]}}